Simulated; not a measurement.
{"formula": "LiGaSnF6", "space_group": "P312", "property": "electric field gradients and quadrupole couplings", "method": {"name": "r²SCAN", "program": "dft", "known_error": "In our tests on 74 crystals, 83 quadrupole couplings of various elements lay typically 10% from the measured ones, and within 25% four times in five, though small ones can be far off."}, "notes": ["The gradients are for atoms at rest. Vzz is the tensor's principal value of largest size. A coupling is the size of eQVzz/h, for the isotope's tabulated quadrupole moment Q (Stone, IAEA, INDC(NDS)-0833, 2021).", "Spin–orbit coupling is left out, which can move the gradients at and beside Sn. In our tests it moved some heavy elements' by next to nothing, and Bi's in Bi₂Se₃ by over half.", "The remaining notes are on the crystal's structure and ground state.", "The gap of a halide in r²SCAN is typically 25 to 35% too narrow, by our tests."], "structure": {"cell": {"a": 5.148, "c": 5.148}, "sites": [["Li", "1a", 0, 0, 0], ["Ga", "1c", "1/3", "2/3", 0], ["Sn", "1f", "2/3", "1/3", 0.5], ["F", "6l", 0.043, 0.3505, 0.2082]], "relaxed_in": "r²SCAN", "starting_structure": "a calculated one from the Alexandria database"}, "values": {"sites": {"Li": {"Vzz_1e21_V_per_m2": -0.013, "asymmetry": 0.0, "isotope": "7Li", "quadrupole_coupling_size_MHz": 0.013, "highest_NQR_line_MHz": 0.006}, "Ga": {"Vzz_1e21_V_per_m2": 0.48, "asymmetry": 0.0, "Vzz_axis": "along c", "isotope": "69Ga", "quadrupole_coupling_size_MHz": 1.97, "highest_NQR_line_MHz": 0.985}, "Sn": {"Vzz_1e21_V_per_m2": -2.88, "asymmetry": 0.0}, "F": {"Vzz_1e21_V_per_m2": 8.61, "asymmetry": 0.43}}}, "ground_state": {"method": "r²SCAN", "program": "dft", "energy_above_hull_meV_per_atom": 23, "magnetic_order": "none"}, "notes_on_the_results": {"notes": ["By Löwdin's projections, Ga's p orbital along the axis of Vzz holds 0.38 electrons, and the two across it 0.38 each on average. These counts move charge from anions to cations, so they compare only between sites with like neighbours, and to about 0.03 electron. In our tests an imbalance of under 0.2 electron followed the gradient poorly."]}, "run_times": {"this_property": ["r²SCAN single point with electric field gradients (9 atoms, 7×7×7 k-mesh): 6 s on 4 vCPUs (AMD EPYC).", "r²SCAN single point (9 atoms, 7×7×7 k-mesh): 10 s on 4 vCPUs (Intel Xeon).", "Together these used 64 vCPU-seconds."]}}